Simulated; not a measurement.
{"fragment": "CH3CCHC", "formula": "C4H4", "face": "Rh(111)", "about": "Part of a network of reactions for the thermal atomic layer deposition of Rh on itself. The slab was cut from the crystal at rev-vdW-DF2's lattice (a = 3.811 Å), and is 6.6 Å thick, with its lowest 50% of atoms held. In rev-vdW-DF2's tests of this slab with Cl, CO and an adatom, a finer k-mesh than the energies' moved an energy of adsorption by up to 0.01 eV (0.6%), a wider cell (where the site was the same) by 0.04 eV (2.1%), and more held layers by 0.06 eV (3.0%), where the percentages are of those energies' mean size. The clean slab has no moment in rev-vdW-DF2, but r²SCAN+rVV10 has a magnetic state that is 3 meV an atom lower, which isn't used.", "method": "Plane-wave PAW DFT. rev-vdW-DF2 made the structures and vibrations, from starts that learned potentials proposed, and r²SCAN+rVV10, optB88-vdW and RPBE are single points on those structures. optB88-vdW is close kin to rev-vdW-DF2, so their agreement shows little, and RPBE has no dispersion, so it binds large fragments too weakly. A star marks what is adsorbed. Each fragment is alone in its cell on a clean face, where a film that grows is crowded and rough. Energies are electronic, with no zero-point energy unless they say so. The slab is Rh64, with its lowest 32 atoms held, in a cell of 1.01 nm² by 22.5 Å, with a dipole correction. Its k-mesh is 2×2 shifted for structures and 3×3 shifted for energies, which are extrapolated from a Gaussian smearing of 0.2 eV. Each energy had a search for lower electronic states. rev-vdW-DF2's also tested for a magnet, and the other methods have spin only where it found one. Free molecules and solids were relaxed in rev-vdW-DF2 too, in cells and meshes of their own, and each method has one cutoff for them and the slab. Atoms count as bonded within 1.22 times the sum of their covalent radii plus 0.1 Å, and hollows of different stacking aren't told apart. Wavenumbers are with the slab held still, so by the reduced mass the stretch of a bond to one of its atoms is too low, by up to about half where that atom is much the lighter.", "search": "The learned potential PET-MAD relaxed 112 starts, which were made by docking it at random sites. It then tried 64 changes to the lowest. Another learned potential relaxed 144 more starts. DFT relaxed 4 of the proposed structures.", "known_errors": ["Against 9 binding energies of H, O and small molecules on Ru, Rh and Ir, derived from measurements, the mean absolute error was 0.33 eV (29% of the mean size) in rev-vdW-DF2, 0.49 (43%) in r²SCAN+rVV10, 0.33 (29%) in optB88-vdW and 0.29 (25%) in RPBE. In rev-vdW-DF2, all of them were too strong. RPBE's error is mostly that of NH₃ and two alkanes, which it binds too weakly or not at all. In rev-vdW-DF2, 7 differences between them of over 0.2 eV (0.61 on average) were 25% off, and 100% had the right sign. So rev-vdW-DF2 missed our pass mark (0.2 eV and 25%, with differences under 50% off and 85% right in sign). Trends between faces are barely tested. No measured case had a halogen, a precursor or a large ligand, or was on Mo or a compound.", "A random 75 early fragments were searched again, about three times as hard and from another seed. In rev-vdW-DF2 that found a state over 0.1 eV lower (3% of a mean formation energy) in 6 of them, by at most 0.8 eV. The larger ones among them had had about 50 to 65 starts on PET-MAD, where later ones have 112."], "first_starts_that_became_something_else_on_PET-MAD": {"CH3CCC* + H*": 1}, "formation_energy_eV": {"reaction": "4 CH4(g) → CH3CCHC* + 6 H2(g)", "rev-vdW-DF2": 3.55, "r²SCAN+rVV10": 3.82, "optB88-vdW": 3.65, "RPBE": 5.02, "range": "1.47 eV, 37% of their mean size (0.27 eV without RPBE)", "signs": "agree"}, "in_rev-vdW-DF2": {"bonded": "C to 3 Rh; C to 1 Rh; C to 2 Rh", "bonds_to_the_slab_Å": {"C1–Rh(s)": [1.93, 1.95, 2.07], "C2–Rh(s)": [2.22], "C4–Rh(s)": [2.03, 2.3]}, "own_bonds_Å": {"C1–C2": 1.43, "C2–H3": 1.1, "C2–C4": 1.43, "C4–C5": 1.51, "C5–H6": 1.1, "C5–H7": 1.1, "C5–H8": 1.1}, "bader_charge_e": -0.41, "bader_charges_e": {"C1": -0.34, "C2": -0.05, "H3": 0.06, "C4": -0.17, "C5": 0.01, "H6": 0.04, "H7": 0.02, "H8": 0.02}, "work_function_eV": {"clean": 5.43, "with_it": 4.78}, "d_band_centre_of_the_bonded_atoms_when_clean_eV": -1.77, "largest_move_of_a_slab_atom_Å": 0.17, "wavenumbers_cm-1": "69 120 185 254 268 373 410 439 531 613 831 918 965 1044 1143 1206 1309 1337 1394 1404 2890 2947 2973 2999", "poses_and_their_eV_above_it_on_the_structures_mesh": [["C to 3 Rh; C to 1 Rh; C to 2 Rh", 0.0], ["C to 3 Rh; C to 1 Rh; C to 2 Rh", 0.07], ["C to 3 Rh; C to 1 Rh; C to 2 Rh", 0.22]], "structure_Å": "C1 0.00 0.00 1.18; C2 -0.70 -0.80 2.14; H3 -1.17 -0.35 3.03; C4 -0.92 -2.17 1.81; C5 -1.66 -3.00 2.83; H6 -0.91 -3.55 3.43; H7 -2.26 -2.37 3.51; H8 -2.32 -3.76 2.39; Rh(s) 1.32 -0.80 0.01; Rh(s) -0.14 1.62 0.11; Rh(s) -1.59 -0.78 0.11; Rh(s) -0.14 -3.08 0.17"}, "run_times": ["a search for a fragment's poses with the learned potential PET-MAD (72 atoms): 304 s on 16 vCPUs (AMD EPYC).", "relaxations with a learned potential, and not DFT (72 atoms): 19 s on one shared H100.", "rev-vdW-DF2 relaxation of a slab, 5 runs (64 to 72 atoms): 27 to 244 s each on 16 vCPUs (AMD EPYC, Intel Xeon).", "rev-vdW-DF2 single point on a slab, with a search for lower electronic states, 3 runs (64 to 72 atoms): 21 to 254 s each on 16 vCPUs (AMD EPYC).", "r²SCAN+rVV10 single point on a slab, with a search for lower electronic states, 2 runs (64 to 72 atoms): 103 to 153 s each on 16 vCPUs (AMD EPYC).", "optB88-vdW single point on a slab, with a search for lower electronic states, 2 runs (64 to 72 atoms): 43 to 44 s each on 16 vCPUs (AMD EPYC).", "RPBE single point on a slab, with a search for lower electronic states, 2 runs (64 to 72 atoms): 26 to 34 s each on 16 vCPUs (AMD EPYC).", "rev-vdW-DF2 force constants of an adsorbate by finite differences in the DFT code, 2 runs (72 atoms): 403 to 1,067 s each on 16 vCPUs (AMD EPYC, Intel Xeon)."]}